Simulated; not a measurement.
{"formula": "CuSbBO5", "space_group": "C2/c", "property": "infrared spectrum", "method": {"name": "r²SCAN, from the harmonic vibrations at Γ and the Born charges, with those charges from Berry phases, and with the electronic permittivity in HSE06", "program": "dft", "known_error": "In our tests of r²SCAN on 200 measured infrared and Raman lines of 41 crystals, half of the frequencies were within 1.6% and nine in ten within 7%, soft ones worst, but no intensity was compared with a measurement; none of those tests was on a magnet."}, "notes": ["In our tests HSE06's electronic permittivity was 5% below the measured one in MnO, and 7 to 25% below PBEsol+U's in four oxides.", "By symmetry, the optical modes are 9Ag + 12Bg, seen in Raman spectra alone; and 11Au + 13Bu, seen in infrared spectra alone.", "Only a few kinds of bond are examined in naming a mode's motion, so it may also stretch others.", "The lines are at their harmonic, transverse frequencies, and a negative one is imaginary. Stability away from Γ wasn't calculated. Intensities are areas, averaged over directions and for a mole of the formula as it's written. A relative one has the largest as 100, and is null where symmetry forbids the line. Brackets give the direction of the field that is absorbed. Only the main shares of the kinetic energy are given.", "The values leave out spin–orbit coupling.", "The remaining notes are on the crystal's structure and ground state.", "r²SCAN can choose the wrong magnetic order, or give one to a crystal that really has none."], "caution": "Some of these results are doubtful; see the notes after them.", "values": {"infrared_active_lines": 24, "strongest_line_cm-1": null, "as_calculated_for_the_unstable_structure": {"strongest_line_cm-1": 1009, "its_intensity_km_per_mol": 1115, "total_intensity_km_per_mol": 7044, "highest_polar_longitudinal_frequency_cm-1": 1130, "lines": [{"frequency_cm-1": -142, "symmetry": "Bu (⊥ b)", "relative_intensity": 30, "raman_active": false, "kinetic_energy": "Cu 63%, O 29%"}, {"frequency_cm-1": -121, "symmetry": "Bg", "relative_intensity": null, "raman_active": true, "kinetic_energy": "Cu 71%, O 27%"}, {"frequency_cm-1": -33, "symmetry": "Bg", "relative_intensity": null, "raman_active": true, "kinetic_energy": "Cu 90%"}, {"frequency_cm-1": 47, "symmetry": "Bu (⊥ b)", "relative_intensity": 7, "raman_active": false, "kinetic_energy": "Cu 72%, Sb 16%"}, {"frequency_cm-1": 147, "symmetry": "Au (∥ b)", "relative_intensity": 0, "raman_active": false, "kinetic_energy": "O 52%, Sb 47%"}, {"frequency_cm-1": 159, "symmetry": "Ag", "relative_intensity": null, "raman_active": true, "kinetic_energy": "O 66%, Cu 32%"}, {"frequency_cm-1": 176, "symmetry": "Bu (⊥ b)", "relative_intensity": 6, "raman_active": false, "kinetic_energy": "Sb 61%, O 34%"}, {"frequency_cm-1": 185, "symmetry": "Bg", "relative_intensity": null, "raman_active": true, "kinetic_energy": "O 79%"}, {"frequency_cm-1": 215, "symmetry": "Bg", "relative_intensity": null, "raman_active": true, "kinetic_energy": "O 78%, Cu 19%"}, {"frequency_cm-1": 219, "symmetry": "Bu (⊥ b)", "relative_intensity": 27, "raman_active": false, "kinetic_energy": "O 57%, Sb 36%"}, {"frequency_cm-1": 238, "symmetry": "Au (∥ b)", "relative_intensity": 1, "raman_active": false, "kinetic_energy": "Sb 54%, O 25%, Cu 20%"}, {"frequency_cm-1": 283, "symmetry": "Ag", "relative_intensity": null, "raman_active": true, "kinetic_energy": "O 53%, Cu 46%"}, {"frequency_cm-1": 294, "symmetry": "Bu (⊥ b)", "relative_intensity": 16, "raman_active": false, "kinetic_energy": "O 79%, Sb 19%"}, {"frequency_cm-1": 295, "symmetry": "Au (∥ b)", "relative_intensity": 0, "raman_active": false, "kinetic_energy": "Sb 73%, O 27%"}, {"frequency_cm-1": 317, "symmetry": "Bu (⊥ b)", "relative_intensity": 42, "raman_active": false, "kinetic_energy": "O 48%, Sb 42%"}, {"frequency_cm-1": 325, "symmetry": "Bg", "relative_intensity": null, "raman_active": true, "kinetic_energy": "O 92%"}, {"frequency_cm-1": 331, "symmetry": "Au (∥ b)", "relative_intensity": 0, "raman_active": false, "kinetic_energy": "Cu 36%, Sb 36%, O 28%"}, {"frequency_cm-1": 346, "symmetry": "Bg", "relative_intensity": null, "raman_active": true, "kinetic_energy": "O 90%"}, {"frequency_cm-1": 351, "symmetry": "Bu (⊥ b)", "relative_intensity": 6, "raman_active": false, "kinetic_energy": "O 81%"}, {"frequency_cm-1": 365, "symmetry": "Ag", "relative_intensity": null, "raman_active": true, "kinetic_energy": "O 97%", "motion": "bends BO₄ groups"}, {"frequency_cm-1": 401, "symmetry": "Au (∥ b)", "relative_intensity": 12, "raman_active": false, "kinetic_energy": "O 80%, Sb 18%", "motion": "bends BO₄ groups"}, {"frequency_cm-1": 466, "symmetry": "Bg", "relative_intensity": null, "raman_active": true, "kinetic_energy": "O 91%", "motion": "turns BO₄ groups"}, {"frequency_cm-1": 482, "symmetry": "Ag", "relative_intensity": null, "raman_active": true, "kinetic_energy": "O 97%"}, {"frequency_cm-1": 482, "symmetry": "Bu (⊥ b)", "relative_intensity": 8, "raman_active": false, "kinetic_energy": "O 93%", "motion": "turns BO₄ groups"}, {"frequency_cm-1": 520, "symmetry": "Ag", "relative_intensity": null, "raman_active": true, "kinetic_energy": "O 83%"}, {"frequency_cm-1": 522, "symmetry": "Au (∥ b)", "relative_intensity": 43, "raman_active": false, "kinetic_energy": "O 72%", "motion": "stretches Cu–O"}, {"frequency_cm-1": 545, "symmetry": "Au (∥ b)", "relative_intensity": 18, "raman_active": false, "kinetic_energy": "O 92%", "motion": "bends BO₄ groups"}, {"frequency_cm-1": 594, "symmetry": "Au (∥ b)", "relative_intensity": 34, "raman_active": false, "kinetic_energy": "O 92%", "motion": "stretches Cu–O"}, {"frequency_cm-1": 612, "symmetry": "Ag", "relative_intensity": null, "raman_active": true, "kinetic_energy": "O 94%", "motion": "stretches Cu–O"}, {"frequency_cm-1": 612, "symmetry": "Bg", "relative_intensity": null, "raman_active": true, "kinetic_energy": "O 99%", "motion": "bends BO₄ groups"}, {"frequency_cm-1": 613, "symmetry": "Bu (⊥ b)", "relative_intensity": 6, "raman_active": false, "kinetic_energy": "O 82%", "motion": "bends BO₄ groups"}, {"frequency_cm-1": 674, "symmetry": "Bg", "relative_intensity": null, "raman_active": true, "kinetic_energy": "O 87%", "motion": "bends BO₄ groups"}, {"frequency_cm-1": 684, "symmetry": "Bg", "relative_intensity": null, "raman_active": true, "kinetic_energy": "O 68%, B 32%", "motion": "stretches Sb–O"}, {"frequency_cm-1": 687, "symmetry": "Bu (⊥ b)", "relative_intensity": 31, "raman_active": false, "kinetic_energy": "O 57%, B 37%", "motion": "stretches Sb–O"}, {"frequency_cm-1": 712, "symmetry": "Bu (⊥ b)", "relative_intensity": 59, "raman_active": false, "kinetic_energy": "O 88%", "motion": "stretches Sb–O"}, {"frequency_cm-1": 728, "symmetry": "Ag", "relative_intensity": null, "raman_active": true, "kinetic_energy": "O 94%", "motion": "bends BO₄ groups"}, {"frequency_cm-1": 729, "symmetry": "Au (∥ b)", "relative_intensity": 0, "raman_active": false, "kinetic_energy": "O 86%", "motion": "bends BO₄ groups"}, {"frequency_cm-1": 756, "symmetry": "Bu (⊥ b)", "relative_intensity": 55, "raman_active": false, "kinetic_energy": "O 53%, B 44%", "motion": "stretches Sb–O"}, {"frequency_cm-1": 775, "symmetry": "Bg", "relative_intensity": null, "raman_active": true, "kinetic_energy": "B 58%, O 42%"}, {"frequency_cm-1": 827, "symmetry": "Ag", "relative_intensity": null, "raman_active": true, "kinetic_energy": "B 65%, O 35%", "motion": "stretches B–O antisymmetrically"}, {"frequency_cm-1": 858, "symmetry": "Au (∥ b)", "relative_intensity": 54, "raman_active": false, "kinetic_energy": "B 52%, O 46%", "motion": "stretches B–O"}, {"frequency_cm-1": 937, "symmetry": "Ag", "relative_intensity": null, "raman_active": true, "kinetic_energy": "O 81%, B 19%", "motion": "stretches B–O"}, {"frequency_cm-1": 946, "symmetry": "Au (∥ b)", "relative_intensity": 77, "raman_active": false, "kinetic_energy": "O 72%, B 27%", "motion": "stretches B–O"}, {"frequency_cm-1": 1009, "symmetry": "Bu (⊥ b)", "relative_intensity": 100, "raman_active": false, "kinetic_energy": "B 69%, O 31%", "motion": "stretches B–O antisymmetrically"}, {"frequency_cm-1": 1032, "symmetry": "Bg", "relative_intensity": null, "raman_active": true, "kinetic_energy": "B 62%, O 38%", "motion": "stretches B–O antisymmetrically"}]}}, "structure": {"cell": {"a": 6.759, "b": 7.81, "c": 7.136, "beta": 117.69}, "sites": [["Cu", "4e", 0, 0.3526, 0.25], ["Sb", "4a", 0, 0, 0], ["B", "4e", 0, 0.6776, 0.25], ["O", "4e", 0, 0.1082, 0.25], ["O", "8f", 0.0855, 0.2242, 0.6321], ["O", "8f", 0.1737, 0.4523, 0.891]], "relaxed_in": "r²SCAN", "starting_structure": "a calculated one from the Alexandria database"}, "ground_state": {"method": "r²SCAN", "program": "dft", "energy_above_hull_meV_per_atom": 92, "magnetic_order": "antiferromagnetic"}, "notes_on_the_results": {"notes": ["No line or strength counts as a value, since the structure is unstable.", "The Born charges, as means over directions and each element's atoms, are 2.24 for Cu, 5.09 for Sb, 2.66 for B and −2.00 for O. A line's dipole needn't follow from the mean Born charges, since their principal values run from 1.59 to 2.92 for Cu, from 1.75 to 3.43 for B and from −2.95 to −1.07 for O.", "An imaginary frequency means that in r²SCAN the crystal would distort along that vibration. Moving the atoms along the vibration at 142i cm⁻¹ would lower the space group to Cc.", "The remaining notes are on the crystal's structure and ground state.", "Without a U, the gap in r²SCAN of a compound with moments on an open d shell can be several times too narrow."]}, "run_times": {"this_property": ["r²SCAN finite-difference Γ-point phonons with their ground state (16 atoms, 144 k-points, spin-polarised): 15 min on 16 vCPUs (Intel Xeon).", "r²SCAN single point with Berry-phase polarisation, 28 runs (16 atoms, 294 k-points, spin-polarised): 30 to 93 s each on 16 vCPUs (Intel Xeon), summing to 23 min.", "HSE06 single point (16 atoms, 48 k-points, spin-polarised): 79 s on 16 vCPUs (Intel Xeon).", "HSE06 DFPT permittivity and Born charges with their ground state (16 atoms, 48 k-points, further k-points of its own for the field's response, spin-polarised): 4.6 min on 32 vCPUs (Intel Xeon).", "Together these used 13 vCPU-hours."]}}